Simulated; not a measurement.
{"formula": "Be4Te3Se", "space_group": "P-4m2", "property": "point defect", "of": {"defect": "interstitial H"}, "method": {"name": "DD-RSH-CAM supercell at one k-point, with the atoms held where r²SCAN left them after a search in PBEsol, and corrected for its size", "program": "VASP 6.6.1, with our DFT code for the band gap and the permittivities, and pydefect 0.10.1 for the correction", "known_error": "Hydrogen's levels were 0.13 eV from measured ones on average in eight semiconductors."}, "notes": ["Charges from +1 to −1 were calculated, in a supercell of 64 atoms whose images lie 11.1 Å apart. There, at one mean-value k-point, away from Γ, VASP relaxed eleven defect structures with PBEsol, and then, with r²SCAN, the best at each charge that the defect held. A relaxation stops, often at its first step in the second functional, once it is predicted to gain under 4 meV more in the first or 8 meV in the second, and that gain is counted. One that runs out of steps may have up to 50 meV left. The size correction (after Kumagai and Oba) uses a static permittivity of 8.1 to 8.2 by axis.", "Only its likeliest places were calculated, so a lower one may have been missed. Only the nearest neighbours are listed, so longer bonds may be left out.", "The remaining notes are on the crystal's structure and ground state.", "The gap in r²SCAN is typically 20 to 30% too narrow, by our tests.", "With spin–orbit coupling a gap in r²SCAN is usually too narrow, so it needn't be nearer the real one than the gap without."], "structure": {"cell": {"a": 3.92, "c": 11.049}, "sites": [["Be", "2g", 0, 0.5, 0.13], ["Be", "2g", 0, 0.5, 0.6103], ["Te", "1a", 0, 0, 0], ["Te", "2f", 0.5, 0.5, 0.2595], ["Se", "1d", 0, 0, 0.5]], "relaxed_in": "r²SCAN", "starting_structure": "a calculated one, made by putting other elements into a structure from the Materials Project or the Crystallography Open Database and relaxing it with the learned potential PET-OMat"}, "values": {"host_band_gap_eV": 2.9, "stable_charges": [1, -1], "transition_levels": [{"charges": "+1/-1", "above_valence_band_eV": 1.13, "below_conduction_band_eV": 1.78}]}, "ground_state": {"method": "r²SCAN", "program": "our DFT code", "energy_above_hull_meV_per_atom": 28, "magnetic_order": "none"}, "notes_on_the_results": {"notes": ["VASP then ran DD-RSH-CAM on three of the defect's structures and on the perfect cell, with the atoms held. Those are the states that were stable in r²SCAN or might become so, and the hybrid hasn't tested any other charge. The valence-band top is the perfect cell's highest level, moved by r²SCAN's step from its k-point to the true top, and the gap of 2.9 eV is DD-RSH-CAM's by our DFT code. These values leave out spin–orbit coupling, which narrows the ground state's gap by 0.28 eV. DD-RSH-CAM's share of exact exchange falls from 100% at short range to 15% at long range, which is the inverse of the crystal's electronic permittivity, and is half way between at 0.4 Å.", "As the Fermi level rises through the gap, the defect's charge goes from +1 to −1. (+1/−1) lies 1.13 eV above the valence-band top and 1.78 eV below the conduction-band bottom. It takes more than one electron at once (negative U), and there the charge 0 lies 0.39 eV higher.", "Counting from the valence-band top, the study from r²SCAN's energies, in HSE06's gap of 2.6 eV, has (+1/−1) at 0.94 eV. That puts (+1/−1) 1.68 eV below HSE06's conduction-band bottom.", "At a charge of +1, it has 1 Se at 1.50 Å, and one Be atom has moved 0.7 Å away from it. At a charge of −1, it has 2 Be at 1.46 Å."]}, "run_times": {"this_property": ["Our DFT code, r²SCAN DFPT permittivity and Born charges with their ground state (8 atoms, 100 k-points, further k-points of its own for the field's response): 52 s on 4 vCPUs (AMD EPYC).", "Our DFT code, RPA@r²SCAN dielectric matrix at one q-point with its ground state (8 atoms, 4 k-points, 708 empty bands, 150 eV screening cutoff): 9 s on 16 vCPUs (AMD EPYC).", "Our DFT code, DD-RSH-CAM single point (8 atoms, 50 k-points): 30 s on 16 vCPUs (AMD EPYC).", "Our DFT code, DD-RSH-CAM's screened stand-in single point with band energies (8 atoms, 50 k-points, bands at 3 k-points): 43 s on 16 vCPUs (AMD EPYC).", "Our DFT code, r²SCAN single point (8 atoms, 50 k-points): 6 s on 4 vCPUs (AMD EPYC).", "Our DFT code, HSE06 single point with band energies (8 atoms, 50 k-points, bands at 3 k-points): 40 s on 16 vCPUs (AMD EPYC).", "Our DFT code, r²SCAN single point with band energies (8 atoms, 128 k-points, bands at 4 k-points): 10 s on 4 vCPUs (AMD EPYC).", "Our DFT code, r²SCAN DFPT Γ-point phonons, permittivity and Born charges with their ground state (8 atoms, 100 k-points, further k-points of its own for the field's response): 30 s on 16 vCPUs (AMD EPYC).", "pydefect, finite-size charge corrections, 13 runs: 3 s each on 4 vCPUs (AMD EPYC), summing to 39 s.", "Its runs, timed or not, include those on the perfect crystal, and the semilocal search for the defect's structures."]}}